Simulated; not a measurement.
{"material": "KHg2", "space_group": "Imma (74)", "method": "Plane-wave PAW DFT in our DFT code, on a perfect, fully ordered crystal, which may really be disordered, or stable only at another pressure or temperature. The main method, r²SCAN, relaxed it at 0 K within its space group, and searched its primitive cell for a lower electronic or magnetic state. Its Fermi surface is in r²SCAN, PBEsol, LAK (the meta-GGA of Lebeda, Aschebrock and Kümmel), HSE06 and r²SCAN with spin–orbit coupling, all from that structure and any moments, with no further search. Spin–orbit coupling is left out unless it's named. The interpolated bands were cut into sheets at a row of energies, for a thermal mean at 295 K, and Chambers's formula was summed over the electrons' semiclassical orbits on them, without magnetic breakdown. Except in any section on phonons, the scattering isn't calculated. Every state is assumed to have either the same mean free path λ or the same relaxation time, whose size then cancels from the weak-field Hall coefficient. In PBEsol, HSE06 and r²SCAN with spin–orbit coupling the sheets are the program's coarser ones, since the run with the usual ones failed. The Hall tensors for assumed scattering in PBEsol, HSE06 and r²SCAN with spin–orbit coupling, at 295 K, and any bands' parts of them, come instead from further runs, in which our own code summed the weak-field limit of Chambers's formula over the sheets' triangles, with no orbits. Those sheets were cut at the usual accuracy, though in PBEsol, HSE06 and r²SCAN with spin–orbit coupling without the program's optional refinement.", "definitions": "The Hall tensor R is that of E = (R B) × J, and is negative for electrons. Its mean is a third of its trace. The Hall density is 1/|eR|, from that mean, and counts the carriers only for a single round pocket. ρλ is the resistivity times an equal path, and its mean is that of the mean conductivity. The Hall mobility is the size of the mean R over the mean resistivity, so in an anisotropic metal it mixes directions. It's left out where the anisotropy is extreme, or puts it above the mobility for every choice of axes. The ballistic conductance is per area of the named plane. x lies along a, y in the plane of a and b, and z at right angles to both.", "tests": "Our tests, as shares of a Hall tensor's largest component (or of 0.5e-10 m³/C, if that is more), for assumed scattering: in the main method, finer meshes and sheets moved about 4,000 metals' tensors at 0 K by a median 0.3%, about one in 100 by over 10%, and the worst by 56%. Our own sum over the triangles stands in for the orbits where the usual sheets failed, where ρλ differs over tenfold between directions, or where the tensors at 0 and 295 K lie very far apart. In PBEsol, VASP with BoltzTraP2 repeated 131 cells of up to 8 atoms within a median 2.5% for equal paths and 5% for equal times, though a tenth were over about 20% off, and the worst 73%. The finer settings moved the mean transverse magnetoresistance at 100 T nm by a median 0.3% of itself and up to 20%, where it's over 0.001%. HSE06's k-mesh is twice as coarse as the others', and neither it nor the phonons' meshes were tested.", "lab_check": "Our Hall coefficients missed their lab check, which was fixed beforehand for equal paths. In 15 nonmagnetic compounds at room temperature, two of them silicides and none an aluminide, the main method's differed from the measured ones by a median 59%, with one sign wrong, and 5 of 14 elements' signs were wrong too. For equal times the compounds' differed by 57%, with no sign wrong. With the phonons' own scattering they differed by 39%, with no sign wrong, in the 14 that gave a value. Most of the measurements are of films or were read off figures, and three doubtful ones were left out. Other studies of three of our worst misses, which we looked for only afterwards, differ from those used by up to tenfold and lie nearer to ours, so these figures may overstate our errors up to twofold.", "series": ["The Hg–K system: Hall coefficients", "Crystals in Imma with 4 Hg and 2 X in the primitive cell: Hall coefficients"], "doubts": ["Some of these results are doubtful; see the notes after them."], "with_the_phonons'_scattering": "Its phonons weren't calculated, so its stability is unchecked too.", "Hall_coefficient_at_295_K_for_assumed_scattering_1e-10_m3_C": {"r²SCAN": {"equal_mean_free_paths": {"field along a": -2.44, "field along b": -3.6, "field along c": -2.09, "mean": -2.71}, "equal_relaxation_times": {"field along a": -4.06, "field along b": -2.24, "field along c": -2.23, "mean": -2.85}}, "PBEsol": {"equal_mean_free_paths": {"field along a": -2.26, "field along b": -3.1, "field along c": -1.93, "mean": -2.43}, "equal_relaxation_times": {"field along a": -3.9, "field along b": -1.61, "field along c": -2.12, "mean": -2.54}}, "LAK": {"equal_mean_free_paths": {"field along a": -3.08, "field along b": -4.63, "field along c": -2.99, "mean": -3.57}, "equal_relaxation_times": {"field along a": -4.09, "field along b": -4.84, "field along c": -2.62, "mean": -3.85}}, "HSE06": {"equal_mean_free_paths": {"field along a": -1.95, "field along b": -2.86, "field along c": -1.54, "mean": -2.12}, "equal_relaxation_times": {"field along a": -3.67, "field along b": -0.431, "field along c": -1.91, "mean": -2.0}}, "r²SCAN with spin–orbit coupling": {"equal_mean_free_paths": {"field along a": -2.0, "field along b": -3.93, "field along c": -2.11, "mean": -2.68}, "equal_relaxation_times": {"field along a": -4.07, "field along b": -1.93, "field along c": -2.36, "mean": -2.79}}}, "its_mean_for_equal_paths": {"sign": "All 5 methods with a value have it negative, though they share that assumption.", "range_across_methods_1e-10_m3_C": 1.45, "as_percent_of_their_mean_size": 54.0}, "from_that_mean": {"r²SCAN": {"sign": "as of electrons", "Hall_density_1e22_per_cm3": 2.3, "Hall_density_per_atom": 0.727, "Hall_mobility_for_each_nm_of_path_cm2_V_s": 1.48}, "PBEsol": {"sign": "as of electrons", "Hall_density_1e22_per_cm3": 2.57, "Hall_density_per_atom": 0.812, "Hall_mobility_for_each_nm_of_path_cm2_V_s": 1.35}, "LAK": {"sign": "as of electrons", "Hall_density_1e22_per_cm3": 1.75, "Hall_density_per_atom": 0.552, "Hall_mobility_for_each_nm_of_path_cm2_V_s": 1.95}, "HSE06": {"sign": "as of electrons", "Hall_density_1e22_per_cm3": 2.95, "Hall_density_per_atom": 0.931, "Hall_mobility_for_each_nm_of_path_cm2_V_s": 1.17}, "r²SCAN with spin–orbit coupling": {"sign": "as of electrons", "Hall_density_1e22_per_cm3": 2.33, "Hall_density_per_atom": 0.736, "Hall_mobility_for_each_nm_of_path_cm2_V_s": 1.39}}, "by_band_in_r²SCAN_for_equal_paths": {"about": "The bands near the Fermi level, upwards in energy, but for those with next to no part. Two that a screw axis sticks together on a face of the zone count as one.", "bands": [{"percent_of_the_conductivity": 0.0, "part_of_the_mean_Hall_coefficient_1e-10_m3_C": 0.005}, {"percent_of_the_conductivity": 53.3, "part_of_the_mean_Hall_coefficient_1e-10_m3_C": 2.76}, {"percent_of_the_conductivity": 46.7, "part_of_the_mean_Hall_coefficient_1e-10_m3_C": -5.48}]}, "magnetoresistance": {"about": "The rise of the resistivity in a field, in % and to no finer than 0.001, for equal paths. It depends only on the field times the path. A mean is over fields and currents along x, y and z. These values have no lab check.", "transverse_mean": {"r²SCAN": {"100 T nm": 1.8, "1000 T nm": 42.0}, "PBEsol": {"100 T nm": 1.9, "1000 T nm": 44.0}, "LAK": {"100 T nm": 1.8, "1000 T nm": 38.0}, "HSE06": {"100 T nm": 1.9, "1000 T nm": 45.0}, "r²SCAN with spin–orbit coupling": {"100 T nm": 1.5, "1000 T nm": 43.0}}, "longitudinal_mean": {"r²SCAN": {"100 T nm": 1.5, "1000 T nm": 25.0}, "PBEsol": {"100 T nm": 1.6, "1000 T nm": 26.0}, "LAK": {"100 T nm": 1.6, "1000 T nm": 24.0}, "HSE06": {"100 T nm": 1.5, "1000 T nm": 26.0}, "r²SCAN with spin–orbit coupling": {"100 T nm": 1.2, "1000 T nm": 22.0}}, "in_r²SCAN_at_100_T_nm": {"field along x": {"current along x": 1.7, "current along y": 1.0, "current along z": 1.6}, "field along y": {"current along x": 2.0, "current along y": 0.97, "current along z": 1.9}, "field along z": {"current along x": 2.6, "current along y": 1.5, "current along z": 1.7}}}, "Fermi_surface": {"r²SCAN": {"rho_lambda_1e-16_ohm_m2": {"along a": 18.1, "along b": 15.7, "along c": 22.0, "mean": 18.3}, "mean_speed_1e5_m_s": 6.71, "ballistic_conductance_1e15_S_m2": {"(001)": 0.371, "(100)": 0.412, "(010)": 0.458, "(110)": 0.424, "(101)": 0.396, "(011)": 0.401, "(111)": 0.416}}, "PBEsol": {"rho_lambda_1e-16_ohm_m2": {"along a": 17.3, "along b": 16.0, "along c": 21.4, "mean": 17.9}, "mean_speed_1e5_m_s": 6.73, "ballistic_conductance_1e15_S_m2": {"(001)": 0.379, "(100)": 0.428, "(010)": 0.456, "(110)": 0.435, "(101)": 0.409, "(011)": 0.404, "(111)": 0.426}}, "LAK": {"rho_lambda_1e-16_ohm_m2": {"along a": 18.2, "along b": 16.0, "along c": 21.5, "mean": 18.3}, "mean_speed_1e5_m_s": 6.86, "ballistic_conductance_1e15_S_m2": {"(001)": 0.377, "(100)": 0.41, "(010)": 0.452, "(110)": 0.424, "(101)": 0.394, "(011)": 0.401, "(111)": 0.414}}, "HSE06": {"rho_lambda_1e-16_ohm_m2": {"along a": 17.6, "along b": 15.6, "along c": 22.1, "mean": 18.1}, "mean_speed_1e5_m_s": 7.56, "ballistic_conductance_1e15_S_m2": {"(001)": 0.37, "(100)": 0.421, "(010)": 0.461, "(110)": 0.43, "(101)": 0.404, "(011)": 0.403, "(111)": 0.422}}, "r²SCAN with spin–orbit coupling": {"rho_lambda_1e-16_ohm_m2": {"along a": 19.1, "along b": 16.6, "along c": 23.2, "mean": 19.3}, "mean_speed_1e5_m_s": 6.2, "ballistic_conductance_1e15_S_m2": {"(001)": 0.352, "(100)": 0.39, "(010)": 0.434, "(110)": 0.402, "(101)": 0.377, "(011)": 0.38, "(111)": 0.394}}}, "at_0_K": {"Hall_coefficient_1e-10_m3_C": {"r²SCAN": {"equal_mean_free_paths": {"field along a": -3.21, "field along b": -4.72, "field along c": -3.23, "mean": -3.72}, "equal_relaxation_times": {"field along a": -3.96, "field along b": -2.32, "field along c": -2.26, "mean": -2.85}}}, "largest_change_of_a_component_with_finer_meshes_and_sheets_in_r²SCAN": {"equal_mean_free_paths": {"1e-10_m3_C": 0.002, "percent_of_the_largest_component": 0.0}, "equal_relaxation_times": {"1e-10_m3_C": 0.002, "percent_of_the_largest_component": 0.0}}}, "copper_calculated_likewise": {"Hall_coefficient_at_295_K_1e-10_m3_C": {"with_the_phonons'_scattering": {"r²SCAN": -0.399, "PBEsol": -0.389, "RPBE": -0.477}, "equal_mean_free_paths": {"r²SCAN": -0.357, "PBEsol": -0.358, "LAK": -0.35, "HSE06": -0.375}, "equal_relaxation_times": {"r²SCAN": -0.452, "PBEsol": -0.453, "LAK": -0.444, "HSE06": -0.472}}, "transverse_magnetoresistance_at_100_T_nm_percent": {"r²SCAN": 0.027, "PBEsol": 0.027, "LAK": 0.027, "HSE06": 0.028}}, "structure_in_r²SCAN": {"conventional_cell": {"lengths_A": [5.221, 7.9806, 9.0917], "angles_deg": [90.0, 90.0, 90.0]}, "primitive_vectors_A": [[-2.6105, 3.9903, 4.5458], [2.6105, -3.9903, 4.5458], [2.6105, 3.9903, -4.5458]], "fractional_sites": [["K", 0.2993, 0.0493, 0.25], ["K", 0.7007, 0.9507, 0.75], ["Hg", 0.7182, 0.6631, 0.0551], ["Hg", 0.108, 0.6631, 0.4449], ["Hg", 0.892, 0.3369, 0.5551], ["Hg", 0.2818, 0.3369, 0.9449]]}, "notes_on_the_results": {"doubts": ["In HSE06 the program warned of a possible lower state, with a gap or unpaired spins, though true metals can get that warning too. None was searched for."]}, "run_times": ["r²SCAN relaxation of the crystal, with a search for lower electronic states, in our DFT code (6 atoms): 576 s on 32 vCPUs (Intel Xeon).", "r²SCAN Fermi sheets at 295 K, with their orbits in a magnetic field, in our DFT code (6 atoms): 475 s on 16 vCPUs (Intel Xeon).", "r²SCAN Fermi sheets at 0 K, with their orbits in a magnetic field, in our DFT code, 2 runs (6 atoms): 51 to 74 s each on 16 vCPUs (AMD EPYC, Intel Xeon).", "PBEsol Fermi sheets at 295 K, with their orbits in a magnetic field, in our DFT code, in which at least one calculation stopped for want of memory: 117 s on 16 vCPUs (Intel Xeon).", "PBEsol Fermi sheets at 295 K, with their orbits in a magnetic field, in our DFT code (6 atoms): 33 s on 16 vCPUs (AMD EPYC).", "LAK Fermi sheets at 295 K, with their orbits in a magnetic field, in our DFT code (6 atoms): 470 s on 16 vCPUs (AMD EPYC 9755).", "HSE06 Fermi sheets at 295 K, with their orbits in a magnetic field, in our DFT code, in which at least one calculation stopped for want of memory: 197 s on 16 vCPUs (Intel Xeon).", "HSE06 Fermi sheets at 295 K, with their orbits in a magnetic field, in our DFT code (6 atoms): 56 s on 16 vCPUs (AMD EPYC).", "r²SCAN with spin–orbit coupling Fermi sheets at 295 K, with their orbits in a magnetic field, in our DFT code, in which at least one calculation stopped for want of memory: 338 s on 16 vCPUs (Intel Xeon).", "r²SCAN with spin–orbit coupling Fermi sheets at 295 K, with their orbits in a magnetic field, in our DFT code (6 atoms): 215 s on 16 vCPUs (Intel Xeon).", "PBEsol Fermi sheets at 295 K, for the sum over their triangles, in our DFT code (6 atoms): 89 s on 16 vCPUs (Intel Xeon).", "HSE06 Fermi sheets at 295 K, for the sum over their triangles, in our DFT code (6 atoms): 86 s on 16 vCPUs (AMD EPYC).", "r²SCAN with spin–orbit coupling Fermi sheets at 295 K, for the sum over their triangles, in our DFT code (6 atoms): 198 s on 16 vCPUs (Intel Xeon)."]}